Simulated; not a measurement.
{"fragment": "AlH3(N(CH3)3)", "formula": "AlC3H12N", "face": "Co(0001)", "about": "Part of a network of reactions for the thermal atomic layer deposition of Co on itself. The slab was cut from the crystal at rev-vdW-DF2's lattice (a = 2.478, c = 4.003 Å), and is 6.0 Å thick, with its lowest 50% of atoms held. It's a magnet in rev-vdW-DF2, with up to 1.7 μB on an atom, and the learned potentials that proposed its structures take no spin. In rev-vdW-DF2's tests of this slab with Cl, CO and an adatom, a finer k-mesh than the energies' moved an energy of adsorption by up to 0.02 eV (1.2%), a wider cell (where the site was the same) by 0.01 eV (0.7%), and more held layers by 0.02 eV (0.9%), where the percentages are of those energies' mean size. r²SCAN+rVV10 makes the clean slab a stronger magnet than rev-vdW-DF2 does (1.80 μB an atom against 1.67), and can stand apart on it: counted from CH₄ and H₂, it puts a C atom 0.67 eV higher, against at most 0.13 on the pure metals without spin.", "method": "Plane-wave PAW DFT. rev-vdW-DF2 made the structures and vibrations, from starts that learned potentials proposed, and r²SCAN+rVV10, optB88-vdW and RPBE are single points on those structures. optB88-vdW is close kin to rev-vdW-DF2, so their agreement shows little, and RPBE has no dispersion, so it binds large fragments too weakly. A star marks what is adsorbed. Each fragment is alone in its cell on a clean face, where a film that grows is crowded and rough. Energies are electronic, with no zero-point energy unless they say so. The slab is Co64, with its lowest 32 atoms held, in a cell of 0.85 nm² by 25 Å, with a dipole correction. Its k-mesh is 2×2 shifted for structures and 3×3 shifted for energies, which are extrapolated from a Gaussian smearing of 0.2 eV. Each energy had a search for lower electronic states. rev-vdW-DF2's also tested for a magnet, and the other methods have spin only where it found one. Free molecules and solids were relaxed in rev-vdW-DF2 too, in cells and meshes of their own, and each method has one cutoff for them and the slab. Atoms count as bonded within 1.22 times the sum of their covalent radii plus 0.1 Å, and hollows of different stacking aren't told apart. Wavenumbers are with the slab held still, so by the reduced mass the stretch of a bond to one of its atoms is too low, by up to about half where that atom is much the lighter.", "search": "The learned potential PET-MAD relaxed 112 starts, which were made by bringing the free molecule down onto the face, and as that could put its centre on the slab, 72 more that were docked. It then tried 96 changes to the lowest. Another learned potential relaxed 144 more starts. DFT relaxed 2 of the proposed structures.", "known_errors": ["Against 9 binding energies of H, O and small molecules on Ru, Rh and Ir, derived from measurements, the mean absolute error was 0.33 eV (29% of the mean size) in rev-vdW-DF2, 0.49 (43%) in r²SCAN+rVV10, 0.33 (29%) in optB88-vdW and 0.29 (25%) in RPBE. In rev-vdW-DF2, all of them were too strong. RPBE's error is mostly that of NH₃ and two alkanes, which it binds too weakly or not at all. In rev-vdW-DF2, 7 differences between them of over 0.2 eV (0.61 on average) were 25% off, and 100% had the right sign. So rev-vdW-DF2 missed our pass mark (0.2 eV and 25%, with differences under 50% off and 85% right in sign). Trends between faces are barely tested. No measured case had a halogen, a precursor or a large ligand, or was on Mo or a compound.", "In all 26 whole reactions that were checked against tabulated enthalpies (of metal halides, carbonyls and RuO₄), all four methods put the way from the gaseous precursor to the film too far uphill, by a mean 1.6 to 1.9 eV a molecule (47% to 57% of the mean size). Their spread doesn't show this error, and how it's shared among the steps is unknown.", "A random 75 early fragments were searched again, about three times as hard and from another seed. In rev-vdW-DF2 that found a state over 0.1 eV lower (3% of a mean formation energy) in 6 of them, by at most 0.8 eV. The larger ones among them had had about 50 to 65 starts on PET-MAD, where later ones have 112."], "first_starts_that_became_something_else_on_PET-MAD": {"AlH(N(CH3)3)* + 2 H*": 62, "AlH2(N(CH3)3)* + H*": 10, "Al(N(CH3)3)* + 3 H*": 8}, "adsorption_energy_eV": {"reaction": "AlH3(N(CH3)3)(g) → AlH3(N(CH3)3)*", "rev-vdW-DF2": -2.9, "r²SCAN+rVV10": -3.05, "optB88-vdW": -2.74, "RPBE": -1.69, "range": "1.36 eV, 52% of their mean size (0.31 eV without RPBE)", "signs": "agree"}, "formation_energy_eV": {"reaction": "Al(solid) + 3 CH4(g) + NH3(g) → AlH3(N(CH3)3)* + 1.5 H2(g)", "rev-vdW-DF2": -0.3, "r²SCAN+rVV10": -0.12, "optB88-vdW": -0.36, "RPBE": 1.68, "range": "2.04 eV, 332% of their mean size (0.24 eV without RPBE)", "signs": "differ, but only by RPBE's"}, "desorption": {"about": "Whole, by detailed balance with an ideal gas, assuming that every collision sticks with no barrier, on 15 sites a nm². It may react sooner. The adsorbate's atoms vibrate harmonically on a rigid slab, with imaginary modes and those under 50 cm⁻¹ raised to that, which understates the entropy of what is loosely bound.", "°C": [200, 300, 400], "rev-vdW-DF2_zero_point_change_on_adsorbing_eV": 0.01, "free_energy_of_adsorption_at_10_Pa_eV": {"rev-vdW-DF2": [-1.6, -1.34, -1.08], "r²SCAN+rVV10": [-1.75, -1.48, -1.22], "optB88-vdW": [-1.44, -1.18, -0.92], "RPBE": [-0.39, -0.13, 0.13]}, "log10_rate_constant_per_s": {"rev-vdW-DF2": [-13.1, -7.9, -4.2], "r²SCAN+rVV10": [-14.7, -9.1, -5.3], "optB88-vdW": [-11.5, -6.5, -3.0], "RPBE": [-0.3, 2.7, 4.8], "range": [14.4, 11.8, 10.1], "range_without_RPBE": [3.2, 2.6, 2.3]}}, "in_rev-vdW-DF2": {"bonded": "Al to 3 Co; H to 1 Co (×3)", "bonds_to_the_slab_Å": {"Al1–Co(s)": [2.3, 2.3, 2.31], "H15–Co(s)": [1.6], "H16–Co(s)": [1.6], "H17–Co(s)": [1.6]}, "own_bonds_Å": {"Al1–N6": 2.0, "C2–N6": 1.49, "N6–C7": 1.49, "N6–C11": 1.49, "Al1–H15": 1.82, "Al1–H16": 1.82, "Al1–H17": 1.83}, "bader_charge_e": 0.6, "bader_charges_e": {"Al1": 2.15, "C2": 0.28, "N6": -1.15, "C7": 0.28, "C11": 0.28}, "work_function_eV": {"clean": 5.21, "with_it": 2.48}, "d_band_centre_of_the_bonded_atoms_when_clean_eV": -1.39, "moment_of_the_cell_μB": {"clean": 106.89, "with_it": 105.05}, "largest_move_of_a_slab_atom_Å": 0.12, "wavenumbers_cm-1": "42 53 61 148 159 160 231 271 272 283 283 323 329 359 395 411 411 543 799 867 892 903 980 980 1036 1085 1085 1225 1227 1227 1393 1393 1425 1433 1435 1435 1452 1452 1465 1492 1505 1524 2927 2928 2934 3013 3013 3014 3040 3041 3042", "poses_and_their_eV_above_it_on_the_structures_mesh": [["Al to 3 Co; H to 1 Co (×3)", 0.0], ["Al to 3 Co; H to 1 Co (×3)", 0.04]], "structure_Å": "Al1 0.00 0.00 1.76; C2 -1.22 0.67 4.25; H3 -1.21 1.71 3.88; H4 -2.11 0.16 3.86; H5 -1.24 0.67 5.35; N6 0.00 -0.03 3.76; C7 1.22 0.67 4.25; H8 1.24 0.66 5.35; H9 2.11 0.15 3.86; H10 1.22 1.70 3.88; C11 0.00 -1.44 4.22; H12 0.00 -1.48 5.32; H13 0.89 -1.95 3.83; H14 -0.90 -1.95 3.83; H15 0.01 1.81 1.63; H16 -1.57 -0.91 1.62; H17 1.58 -0.90 1.61; Co(s) 1.33 -0.76 0.04; Co(s) 0.00 1.55 0.05; Co(s) -1.34 -0.76 0.04"}, "run_times": ["a search for a fragment's poses with the learned potential PET-MAD (81 atoms): 1,495 s on 16 vCPUs (AMD EPYC).", "relaxations with a learned potential, and not DFT (81 atoms): 32 s on one shared H100.", "rev-vdW-DF2 relaxation of a slab, 3 runs (64 to 81 atoms): 82 to 673 s each on 16 vCPUs (AMD EPYC, Intel Xeon).", "rev-vdW-DF2 single point on a slab, with a search for lower electronic states, 3 runs (64 to 81 atoms): 125 to 431 s each on 16 vCPUs (AMD EPYC, Intel Xeon).", "r²SCAN+rVV10 single point on a slab, with a search for lower electronic states, 2 runs (64 to 81 atoms): 301 to 601 s each on 16 vCPUs (AMD EPYC, Intel Xeon).", "optB88-vdW single point on a slab, with a search for lower electronic states, 2 runs (64 to 81 atoms): 136 to 418 s each on 16 vCPUs (AMD EPYC, Intel Xeon).", "RPBE single point on a slab, with a search for lower electronic states, 2 runs (64 to 81 atoms): 103 to 228 s each on 16 vCPUs (AMD EPYC).", "rev-vdW-DF2 force constants of an adsorbate by finite differences in the DFT code, 3 runs (81 atoms): 933 to 1,151 s each on 16 vCPUs (AMD EPYC, Intel Xeon)."]}